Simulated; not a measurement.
{"formula": "RbC8", "space_group": "Fddd", "property": "sound speeds, the Debye temperature, and rough estimates of the thermal conductivity", "method": {"name": "Christoffel's equation for sound, starting from the crystal as relaxed in vdW-DF-cx", "program": "VASP 6.6.1", "run_in": "vdW-DF-cx", "by_quantity": ["Debye temperature, longitudinal speed of sound, transverse speed of sound: vdW-DF-cx, from the elastic constants"], "in_general": "The elastic constants, from strained cells in the ground state's own method, give the speeds and the Debye temperature. Cahill's model gives the conductivity of a glass, and Slack's formula a rough one for the crystal, with no scattering calculated and the anharmonicity guessed from Poisson's ratio. In our test on 51 measured crystals, with r²SCAN's elastic constants, Slack's was typically off by a factor of 2.6, either way. The ground state's own program gives the stresses. Our own scripts fit the elastic constants to them, and apply the published formulas."}, "values": {"longitudinal_sound_speed_of_a_polycrystal_in_km/s": 8.83, "shear_sound_speed_of_a_polycrystal_in_km/s": 5.28, "Debye_mean_of_the_sound_speeds_in_km/s": 2.83, "highest_sound_speed_in_any_direction_in_km/s": 15.44, "lowest_sound_speed_in_any_direction_in_km/s": 1.29, "acoustic_impedance_of_a_polycrystal_in_MRayl": 22.4, "Debye_temperature_from_the_elastic_constants_in_K": 356, "least_lattice_thermal_conductivity_at_300_K_by_Cahill's_model_in_W/(m_K)": 1.41, "lattice_thermal_conductivity_at_300_K_by_Slack's_formula_in_W/(m_K)": null}, "structure": {"origin_choice": 2, "cell": {"a": 4.97, "b": 8.608, "c": 22.229}, "sites": [["Rb", "8a", 0.125, 0.125, 0.125], ["C", "32h", 0.125, 0.2917, 0], ["C", "32h", 0.125, 0.2917, 0.5013]], "relaxed_in": "vdW-DF-cx", "starting_structure": "a calculated one from the Alexandria database"}, "notes_on_the_results": {"notes": ["Sound, from the elastic constants by VASP's vdW-DF-cx: in a polycrystal 8.83 km/s lengthwise and 5.28 in shear, from a bulk modulus of 104 GPa, a shear modulus of 70.7 GPa and a density of 2.54 g/cm³. Its acoustic impedance is 22.4 MRayl.", "The three waves' speeds in km/s are 15.44, 10.08 and 1.29 along a; 15.44, 10.08 and 1.43 along b; 4.44, 1.43 and 1.29 along c. Over all directions they range from 1.29 to 15.44.", "Debye temperature: 356 K, from a mean speed of 2.83 km/s, which is over the single crystal's directions and weights the slowest waves most.", "Cahill's model gives 1.41 W/(m K) at 300 K for the conductivity that its lattice would have as a glass, which is roughly the least that it could have.", "In vdW-DF-cx it is a metal, whose electrons carry and scatter heat, so Slack's estimate is left out."]}, "run_times": {"this_calculation": ["The learned potential PET-OMat, finite-difference Hessian to precondition DFT's relaxation, 6 runs (18 atoms): 14 s each on 4 vCPUs (AMD EPYC), summing to 84 s.", "VASP, vdW-DF-cx relaxation in a fixed cell for the elastic constants, 6 runs (18 atoms, 12×12×12 k-mesh): from 40 min (3 steps) to 77 min (7 steps) on 32 vCPUs, summing to 5.8 h.", "Together these used 186 vCPU-hours."]}}